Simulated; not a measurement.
{"material": "amorphous Si₄₄Ge₁₆Se₂₆Te₁₄", "nominal_atomic_percent": {"Ge": 16.0, "Se": 26.0, "Si": 44.0, "Te": 14.0}, "how_its_cells_were_made": "A learned potential (a NEP) cooled 6 melts of about 100 atoms (starting temperature 1200 K) at 0.7 K/ps, under 0.3 GPa, and another, PET-MAD, annealed them. VASP, in r²SCAN+rVV10 without spin, then relaxed each glass's atoms and volume at 0 K. The melts were cooled under a load, which was chosen to bring six trial glasses near their measured densities. So fast a quench leaves more disorder than a real glass has, and the composition may really crystallise or unmix.", "cells": 6, "density": {"method": "The volume that VASP's r²SCAN+rVV10 gave after the learned potential's quench.", "known_error": "It was about 4% under the measured density in 32 chalcogenide glasses and films.", "g_per_cm3": 3.9}, "thermal_conductivity": {"method": "Calculated by the harmonic theory of Allen and Feldman, in r²SCAN+rVV10 without spin, by our plane-wave PAW DFT code. That relaxed each cell's atoms again at its volume, to 0.003 eV/Å, and found its force constants by perturbation theory, at 300 eV and Γ. They were interpolated to 4×4×4 wavevectors, with the long-ranged forces of the Born charges. Those forces are left out in cells 1, 2, 4 and 6, where the filled and empty levels at that k-point, which may be a defect's, lie within 0.5 eV, and the levels there are smeared by 0.05 eV. A mode's diffusivity sums its couplings to the others by the heat flux, and we gave that sum's delta function a Gaussian's standard deviation of 0.56 to 0.59 meV, which is four spacings of the lower half of the modes. The modes have Bose–Einstein statistics, and the structure is frozen at every temperature. Anharmonicity, the long free paths of sound waves, any electrons' heat and a film's interfaces are left out.", "known_error": "It usually reads low, and it failed its check on changes. For about 35 chalcogenide glasses and films at room temperature, it gave a median of about 0.75 of the measured value, and 0.6 to 1.15 for eight in ten. Most bulk selenides read about 0.7, as did Ge₂Sb₂Te₅, the best-measured film, while one laboratory's films and two Te-rich glasses mostly read high. It followed the changes among bulk Ge–Ga–Se glasses, but among like tellurides it did worse than assuming none. Other temperatures are unchecked, and many such glasses soften or crystallise below 600 K.", "numerical_tests": "In tests on about ten chalcogenide cells, another k-point moved the value at 300 K by up to 4%, and the recommended 500 eV by about 1% at most. Leaving out the Born charges' forces lowered it by 2 to 6%. VASP's force constants, with our own sum, gave 7% more in one cell. Twice the atoms moved GeSe₂'s by −1 ± 3%.", "at_300_k_w_per_m_k": 0.203, "its_standard_error_over_the_cells": 0.002, "by_cell_at_300_k_w_per_m_k": {"1": 0.197, "2": 0.202, "3": 0.202, "4": 0.207, "5": 0.199, "6": 0.208}, "thermal_diffusivity_at_300_k_mm2_per_s": 0.146, "by_temperature_w_per_m_k": {"100 K": 0.166, "150 K": 0.184, "200 K": 0.194, "250 K": 0.199, "300 K": 0.203, "400 K": 0.206, "500 K": 0.208, "600 K": 0.209}}, "minimum_thermal_conductivity": {"method": "Cahill and Pohl's formula, for comparison, with the speeds of sound from Voigt's averages of VASP's r²SCAN+rVV10 elastic constants. For those a learned potential proposed how the ions follow a strain.", "known_error": "It reads high. For about 35 chalcogenides, the value at 300 K was a median 1.3 times the measured one, and 1.1 to 2.1 for eight in ten. Such cells' Young's moduli average about 14% under the measured ones, so the speeds are probably a little low.", "longitudinal_and_transverse_speeds_km_per_s": [3.69, 2.11], "at_300_k_w_per_m_k": 0.48, "at_high_temperature_w_per_m_k": 0.49}, "thermodynamics": {"method": "Our harmonic sums over the same r²SCAN+rVV10 modes of our DFT code, at constant volume.", "known_error": "They weren't checked against measurements. They leave out anharmonicity, expansion, the glass transition and the configurational entropy.", "heat_capacity_j_per_g_k": {"100 K": 0.216, "150 K": 0.276, "200 K": 0.315, "250 K": 0.339, "300 K": 0.355, "400 K": 0.373, "500 K": 0.382, "600 K": 0.387}, "vibrational_entropy_at_300_k_j_per_k_and_mole_of_atoms": 32.3, "zero_point_energy_mev_per_atom": 40.5}, "vibrations": {"method": "Our sums over the same harmonic r²SCAN+rVV10 modes and Allen–Feldman diffusivities of our DFT code, with the cells pooled. A participation ratio is 1 where all atoms share a mode's energy equally.", "known_error": "They weren't checked against measurements. In four cells of various glasses, VASP's wavenumbers agreed within about 5 cm⁻¹ (root mean square). So small a cell describes the lowest band poorly, and overstates a localised mode's participation ratio.", "columns": ["per cent of the modes", "their mean diffusivity in mm²/s", "per cent of the conductivity at 300 K", "their mean participation ratio at Γ", "per cent of the infrared intensity at Γ, by the Born charges of cells 3 and 5"], "by_wavenumber_per_cm": {"0 to 50": [8.2, 0.406, 25.6, 0.22, 0.9], "50 to 100": [21.0, 0.229, 36.6, 0.32, 3.9], "100 to 150": [15.9, 0.152, 18.0, 0.36, 5.1], "150 to 200": [9.5, 0.109, 7.6, 0.27, 9.0], "200 to 250": [7.6, 0.071, 3.8, 0.19, 8.1], "250 to 300": [6.0, 0.051, 2.0, 0.17, 8.4], "300 to 350": [6.3, 0.035, 1.4, 0.12, 17.0], "350 to 400": [9.3, 0.047, 2.6, 0.14, 26.7], "400 to 450": [8.3, 0.038, 1.8, 0.13, 15.5], "450 to 500": [6.2, 0.021, 0.7, 0.09, 4.5], "500 to 550": [1.9, 0.006, 0.1, 0.05, 0.8]}}, "run_times": ["r²SCAN+rVV10 relaxation, perturbation theory and Allen–Feldman sums in our DFT code, 4 runs (100 atoms): 554 to 624 s each on 16 vCPUs (AMD EPYC).", "r²SCAN+rVV10 relaxation, perturbation theory with a field and Allen–Feldman sums in our DFT code, 2 runs (100 atoms): 668 to 753 s each on 16 vCPUs (AMD EPYC)."]}